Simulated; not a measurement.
{"formula": "Sr2BiO4", "space_group": "Pbam", "property": "pair of antisites", "of": {"defect": "Bi and Sr on each other's sites", "charge": 0}, "method": {"name": "r²SCAN supercell, relaxed in a fixed cell", "program": "dft", "known_error": "It wasn't checked against measurement; in our tests larger cells changed it by up to 0.52 eV, and may change it by more where the two atoms aren't neighbours or leave their sites."}, "notes": ["The values leave out spin–orbit coupling."], "caution": "The crystal's structure or ground state is in some doubt; see the notes after the results.", "structure": {"cell": {"a": 6.163, "b": 10.285, "c": 3.577}, "sites": [["Sr", "4g", 0.0716, 0.3183, 0], ["Bi", "2b", 0, 0, 0.5], ["O", "4g", 0.2233, 0.0477, 0], ["O", "4h", 0.1393, 0.8024, 0.5]], "relaxed_in": "r²SCAN", "starting_structure": "a calculated one from the Alexandria database"}, "values": {"energy_to_exchange_two_nearby_atoms_eV": null}, "ground_state": {"method": "r²SCAN", "program": "dft", "energy_above_hull_meV_per_atom": 41, "magnetic_order": "none"}, "notes_on_the_results": {"notes": ["Its energy isn't settled. The crystal itself has a lower form, into which the defect lets it relax. With both atoms back on their own sites, the supercell of 56 atoms relaxes to 35 meV per atom under the crystal, or 1.98 eV in all. There O has moved furthest, by 0.21 Å, and to within 0.1 Å the space group is Pbam. In a supercell of 56 atoms that repeats every 9.4 Å, the calculation gave 0.23 eV for the exchange of Bi–Sr (3.76 Å). The swap is set against the supercell relaxed without it, which lies 1.98 eV under the undistorted crystal. A lone swap's energy in this crystal may be very different, so nothing here counts as a value. A learned potential (PET-OMat) finds the crystal itself ready to distort, as DFT does, so DFT started from the undistorted crystal. Other minima weren't looked for, and one may be lower.", "The remaining notes are on the crystal's structure and ground state.", "By the formula's charges, its Bi has a partly filled s shell, so in the real crystal those ions may split into two valences and open a gap. In our tests BaBiO₃, SrBiO₃ and BiO₂ were metals with one Bi site, but had gaps in lower forms with two."]}, "run_times": {"this_property": ["The learned potential PET-OMat, relaxations of a supercell with an antisite pair (56 atoms, 2 defect positions): 21 s on 16 vCPUs (AMD EPYC).", "r²SCAN relaxation in a fixed cell, 3 runs (56 atoms, 3×3×3 k-mesh): from 93 s to 1.8 min (both of those: 10 steps) on 16 vCPUs (AMD EPYC), summing to 5.1 min.", "r²SCAN single point, 2 runs (14 atoms): 12 s (108 k-points) and 21 s (600 k-points) on 4 vCPUs.", "r²SCAN single point, 2 runs (56 atoms, 150 k-points): 4.2 to 5.3 min each on 16 vCPUs.", "Together these used 4.0 vCPU-hours.", "Its runs, timed or not, include those on the perfect crystal."]}}